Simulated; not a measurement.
{"film": "amorphous InGaZnO₄ of low density (4.75 g/cm³)", "defect": "an oxygen vacancy", "method": "Plane-wave PAW DFT in VASP 6.6.1, with the potentials In_d, Ga_d_GW, Zn, O and H, at 450 eV, in a periodic amorphous cell of about 72 metal atoms, made self-consistent at the one k-point (¼, ¼, ¼). Each run begins with a rough one in PBEsol, which in a charged cell gives a BRMIX warning, as it starts from neutral atoms. Every run is a single point at a structure that r²SCAN relaxed in our DFT code, in a cell that a learned potential had quenched. A defect's structure is a minimum from a search about one site. It needn't be the lowest there, nor its charge the stable one. The cell has one defect for about 100 O, and a uniform background cancels any charge. Its O are matched to the perfect film's by the least movement, which also names any vacant site, and a distance from the defect is from the nearest of that site and its H. r²SCAN and LAK are meta-GGAs, and HSE06 is a screened hybrid. A quadrupole coupling, as NMR sees it, is C_Q = eQV_zz/h, where V_zz is the largest principal value in size of the electric field gradient at the nucleus, with the atoms at rest and no spin. η is that tensor's asymmetry, from 0 to 1, and near 1 the sign of C_Q means little. Q is 2.85783 for ²H, −25.58 for ¹⁷O, 772 for ¹¹⁵In, 107 for ⁷¹Ga and 122 for ⁶⁷Zn, in mb (Pyykkö, Mol. Phys. 116, 1328, 2018), the last good to 8%. The cores are frozen, so their polarisation is left out. The atoms described are any H, any hydroxyl's O, the nearest metal to any H on metal and, where electrons are trapped, the nearby metal or pair of metals whose spheres gain most s electrons in r²SCAN. Beside an H, those must also match the metals that hold the electrons in our DFT code. If that leaves no O or no metal, the most changed one is added, which is that within 4 Å whose 1s level the defect moves most, up or down. In, Ga and Zn count as bonded to O within 2.65, 2.35 and 2.5 Å, and to H within 2.45, 2.2 and 2.25, and H to O within 1.3.", "film's_making": "The film is modelled by 8 cubic, periodic and stoichiometric cells of 168 atoms, with no surface and no hydrogen of their own. A learned potential cooled each from a melt, at 10 K/ps from 1,900 to 700 K, in a swollen box that it then released, which left it less dense, with wider voids. r²SCAN relaxed the cells to zero pressure, though a cube keeps a shear stress of about 1 GPa, and aged them: it put a vacancy (neutral, and +2) or a proton at each O, or a hydride beside each metal atom, relaxed, undid that and relaxed again, and kept any form that was over 0.04 eV lower with no O–O or metal–metal bond. A wider search can still find lower ones. A sputtered or ALD film isn't made so, and its structure may differ.", "known_errors": "Against PySCF's r²SCAN with all electrons in 11 small molecules, the gradients at In, Ga and Zn were on average 10 to 12% too small with the usual potentials, and 2 to 4% with semicore ones, which free the next s and p shells. With either they were about 4% too small at O, and 3% too large at H. In four cells of amorphous InGaZnO₄, semicore potentials raised In's by 10%, Ga's by 9% and Zn's by 4%. No value here is corrected for that. In five defects' cells with the usual potentials, a cutoff of 600 eV or four k-points moved an element's in r²SCAN by under 1% on average. No larger cell was tried, and no second code has repeated a film.", "lab_check": "Against seven measured couplings of Zn, Ga and O in crystalline oxides and hydroxides, r²SCAN's median miss was 20%, which misses our bar of 15%, LAK's 20% and HSE06's 18%. r²SCAN's were 20 to 26% too small at three Ga, 43% at the one Zn, and up to 17% too large at three O. With semicore potentials, which we tried afterwards, its median miss was 18%. We found none at In or H, or in a film.", "series": "Quadrupole couplings: oxygen vacancies in amorphous InGaZnO₄ of low density (4.75 g/cm³)", "cell": {"name": "cell 5, site 103", "atoms_with_no_defect": "In24 Ga24 Zn24 O96", "side_Å": 13.77, "film's_density_g/cm³": 4.75}, "charge": "+2", "metals_about_the_vacant_site_in_the_perfect_film": "In3Ga", "atoms_within_4_Å_of_the_defect_or_described_below,_by_their_numbers_in_this_cell,_xyz_in_Å": "the vacant site: 0.00 0.00 0.00; O 80: 0.54 0.87 -2.04; In 21: -0.13 2.31 -0.62; In 0: -0.03 -1.17 -2.27; Ga 32: 2.53 -0.97 0.36; O 87: 1.87 -1.69 -1.45; O 151: 2.16 0.07 2.07; In 8: -2.59 0.65 1.42; O 140: -2.19 2.06 -0.38; O 163: -0.94 1.74 2.35; O 165: 1.64 -2.56 1.01; O 142: 3.12 0.68 -0.37; O 90: -3.21 -0.59 -0.10; O 88: -1.23 -2.70 -1.49; O 159: 1.21 3.08 0.64; O 144: -1.73 -2.57 1.52; O 155: -2.04 -0.58 -2.82; Zn 52: 2.21 2.04 1.90; Zn 67: 2.69 0.99 -2.19; In 1: -3.28 0.81 -1.76; Zn 65: -0.10 -3.53 1.56; Ga 35: -3.13 -2.46 0.30", "about_this_form": ["This form is a minimum in r²SCAN, but not in HSE06. Relaxing it in HSE06 in our DFT code led to another structure, with a move of 1.0 Å and a formation energy about 0.1 eV lower. All values here, HSE06's included, are at r²SCAN's structure.", "The film doesn't go back once this defect is undone, so its changes include a lasting rearrangement."], "nuclei": [{"nucleus": "¹⁷O of atom 80", "is": "the most changed O within 4 Å", "neighbours_(and_how_many_O_each_metal_has)": "In at 2.13 Å (4 O), In at 2.13 Å (5 O), Zn at 2.17 Å (4 O), In at 2.27 Å (5 O)", "from_the_defect_Å": 2.28, "in_the_perfect_film": "Zn at 2.04 Å (4 O), In at 2.11 Å (5 O), In at 2.15 Å (6 O), In at 2.20 Å (5 O)", "moved_from_there_Å": 0.38, "in_the_perfect_film_in_r²SCAN": {"C_Q_MHz": -1.05, "η": 0.07}, "C_Q_MHz": {"r²SCAN": 2.61, "LAK": 2.5, "HSE06": 2.79}, "η": {"r²SCAN": 0.74, "LAK": 0.72, "HSE06": 0.73}}, {"nucleus": "¹¹⁵In of atom 21", "is": "the most changed metal within 4 Å", "neighbours": "O at 2.00, 2.06, 2.09 and 2.13 Å; nearest metal In at 3.26 Å", "from_the_defect_Å": 2.4, "in_the_perfect_film": "O at 2.04, 2.11, 2.16, 2.20 and 2.22 Å; nearest metal In at 3.26 Å", "moved_from_there_Å": 0.25, "in_the_perfect_film_in_r²SCAN": {"C_Q_MHz": 140, "η": 0.68}, "C_Q_MHz": {"r²SCAN": -273, "LAK": -269, "HSE06": -294}, "η": {"r²SCAN": 0.56, "LAK": 0.56, "HSE06": 0.55}}], "other_atoms_within_4_Å": {"columns": "the atom (and its neighbours), its distance from the defect in Å, C_Q in MHz in the perfect film in r²SCAN, the same here in r²SCAN, LAK and HSE06, and η here in r²SCAN", "rows": ["In 0 (5 O, was 6 O) 2.56 135 134 132 140 0.68", "Ga 32 (5 O) 2.73 -15.5 -21.0 -21.2 -21.9 0.61", "O 87 (In2GaZn) 2.91 1.90 1.22 1.18 1.28 0.11", "O 151 (Ga2Zn) 2.99 4.27 4.75 4.38 4.89 0.82", "In 8 (5 O, was 6 O) 3.03 358 374 366 395 0.43", "O 140 (In3Ga) 3.03 -3.67 -2.94 -2.75 -3.05 0.92", "O 163 (In2Ga) 3.07 -3.63 2.78 2.68 2.80 0.39", "O 165 (InGaZn2) 3.20 -2.71 2.46 2.19 2.64 0.65", "O 142 (InGaZn) 3.21 5.70 5.18 4.94 5.35 0.27", "O 90 (In2Ga) 3.26 5.18 5.68 5.10 5.95 0.09", "O 88 (InGa2) 3.32 2.85 3.60 3.40 3.74 0.73", "O 159 (InZn2) 3.37 5.42 6.19 5.64 6.42 0.52", "O 144 (InGaZn, was In2GaZn) 3.45 -2.85 4.84 4.36 5.04 0.90", "O 155 (In2GaZn) 3.53 -1.75 1.71 1.67 1.78 0.81", "Zn 52 (4 O) 3.56 22.4 20.2 20.7 20.8 0.88", "Zn 67 (4 O) 3.61 30.3 33.9 34.4 34.4 0.91", "In 1 (5 O) 3.81 328 371 363 392 0.40", "Zn 65 (4 O) 3.86 23.9 -22.6 -22.8 -23.8 0.75", "Ga 35 (4 O) 3.99 24.7 -25.0 -25.2 -26.5 0.65"]}, "run_times": ["r²SCAN ground state, with core levels and field gradients, in VASP, 2 runs (167 to 168 atoms): 510 to 758 s each on 16 vCPUs (Intel Xeon).", "LAK ground state, with core levels and field gradients, in VASP (167 atoms): 976 s on 16 vCPUs (AMD EPYC).", "HSE06 ground state, with core levels and field gradients, in VASP (167 atoms): 3,014 s on 16 vCPUs (Intel Xeon)."]}